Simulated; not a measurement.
{"formula": "SrAu6Sn2", "space_group": "P4/mmm", "property": "band gap", "method": {"name": "HSE06, without phonons or spin–orbit coupling", "program": "dft", "known_error": "In our tests HSE06 closed several narrow gaps, of up to 0.3 eV, and an optical one of 0.75 eV. A zero can also be false where the real crystal has a lower symmetry."}, "values": {"band_gap_eV": 0.0, "band_gap_with_spin_orbit_eV": null}, "structure": {"cell": {"a": 4.796, "c": 8.635}, "sites": [["Sr", "1a", 0, 0, 0], ["Au", "1b", 0, 0, 0.5], ["Au", "1d", 0.5, 0.5, 0.5], ["Au", "4i", 0, 0.5, 0.3127], ["Sn", "2h", 0.5, 0.5, 0.1639]], "relaxed_in": "r²SCAN", "starting_structure": "a guess, made by putting other elements into a known structure and scaling its cell"}, "ground_state": {"method": "r²SCAN", "program": "dft", "energy_above_hull_meV_per_atom": 83, "band_gap_eV": 0.0, "band_gap_with_spin_orbit_eV": 0.0, "magnetic_order": "none"}, "notes_on_the_results": {"notes": ["HSE06 with spin–orbit coupling wasn't run, since so plain a metal would have no gap with it either."]}, "run_times": {"this_property": ["HSE06 single point with band energies (9 atoms, 72 k-points, bands at 9 k-points): 29 s on 16 vCPUs (AMD EPYC)."]}}